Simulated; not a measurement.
{"formula": "MnPt2Zn8", "space_group": "Immm", "property": "Bader charges", "method": {"name": "r²SCAN, with Bader's analysis of the density", "program": "our DFT code", "known_error": "In our tests on over 100 crystals, our DFT code's and VASP's mean charges of an element differed by 0.01 e in the median, and by about 0.3 e at most, in perchlorates, where our DFT code's match a calculation with all the electrons."}, "notes": ["Sites are numbered by element in the order of the structure's list, and are given only where an element's atoms differ by 0.05 e or more.", "A Bader charge is not an oxidation state: in a salt it's usually smaller, and in an alloy it also counts how the atoms share the space.", "Our own script averages the atoms' charges, and gives any maximum of the density on a bond between two like atoms of a non-metal or metalloid to those atoms.", "Electrons between the atoms, as in an electride, count as an atom's unless the density has a maximum there.", "The values leave out spin–orbit coupling.", "The remaining notes are on the crystal's structure and ground state.", "r²SCAN can give a metal moments that are too large, or that the real one lacks, and can choose the wrong order."], "values": {"mean_charges_e": {"Mn": 0.53, "Pt": -1.21, "Zn": 0.24}, "charges_of_unlike_sites_e": {"Zn1": 0.17, "Zn2": 0.18, "Zn3": 0.3}, "mean_basin_volumes_Å3": {"Mn": 12.4, "Pt": 21.0, "Zn": 13.1}}, "structure": {"cell": {"a": 4.289, "b": 7.106, "c": 10.477}, "sites": [["Mn", "2a", 0, 0, 0], ["Pt", "4i", 0, 0, 0.278], ["Zn", "4h", 0, 0.1837, 0.5], ["Zn", "4j", 0.5, 0, 0.1386], ["Zn", "8l", 0, 0.3081, 0.1425]], "relaxed_in": "r²SCAN", "starting_structure": "a calculated one from the Alexandria database"}, "ground_state": {"method": "r²SCAN", "program": "our DFT code", "energy_above_hull_meV_per_atom": 42, "magnetic_order": "antiferromagnetic"}, "run_times": {"this_property": ["Our DFT code, r²SCAN single point with Bader charges (22 atoms, 288 k-points, spin-polarised): 66 s on 16 vCPUs (AMD EPYC)."]}}